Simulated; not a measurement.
{"formula": "YH2", "space_group": "Fm-3m", "property": "relaxed structure and ground state", "method": {"name": "LDA", "program": "dft", "in_general": "The crystal is relaxed with density functional theory in a plane-wave PAW code, using LDA, the local density approximation, with spin. DFT starts from a learned potential's guess (PET-MAD or PET-OMat) where that lies near the starting structure, and from the starting structure too where the guess goes far. A few collinear magnetic orders are tried wherever a moment survives, and the relaxation keeps the starting symmetry unless such an order lowers it. All this is at 0 K, for perfectly ordered crystals, without zero-point energy, spin–orbit coupling, a Hubbard U or long-range dispersion forces.", "caveats": ["Its PAW files were made for PBE, and in tests two programs' LDA formation energies typically differed by 0.01 eV per atom, and by 0.02 in oxides."]}, "structure": {"cell": {"a": 5.114}, "sites": [["Y", "4a", 0, 0, 0], ["H", "8c", 0.25, 0.25, 0.25]], "relaxed_in": "LDA", "starting_structure": "a measured one from the Crystallography Open Database", "before_relaxation": {"space_group": "Fm-3m", "cell": {"a": 5.199}, "sites": [["Y", "4a", 0, 0, 0], ["H", "8c", 0.25, 0.25, 0.25]]}}, "values": {"volume_Å3_per_atom": 11.15, "density_g_per_cm3": 4.52, "formation_energy_eV_per_atom": -0.893, "band_gap_eV": 0.0, "magnetic_order": "none"}, "measured": ["Measured at an unlisted temperature: a = 5.199 Å (Wyckoff, Crystal Structures, volume 1, 1963; COD 9009050). The relaxed volume is 4.8% smaller."], "notes_on_the_results": {"notes": ["Relaxed YH₂: space group Fm-3m, 3 atoms in the primitive cell, 11.15 Å³ per atom, 4.52 g/cm³", "Neighbours: Y has 8 H at 2.21 Å and 12 Y at 3.62 Å [YH₈ cube]. H has 4 Y at 2.21 Å.", "Formation energy: −0.893 eV per atom, from hcp Y (space group P6_3/mmc) and H₂ molecules.", "Magnetism: no moments. No lower state came from starting with parallel spins.", "Band gap (LDA): none, so it is a metal. The density of states at the Fermi level, averaged over about 0.1 eV, is 0.23 per eV per atom."]}, "run_times": {"this_calculation": ["The learned potential PET-MAD, first guess at the structure, which DFT may not use (3 atoms): 15 s on 4 vCPUs (Intel Xeon).", "LDA single point, 4 runs (3 atoms): from 3 s (10×10×10 k-mesh, light settings) to 4 s (10×10×10 k-mesh, spin-polarised, light settings) on 4 vCPUs, summing to 15 s.", "LDA relaxation, 2 runs (3 atoms): 5 s (10×10×10 k-mesh, 5 steps) and 7 s (18×18×18 k-mesh, 4 steps) on 4 vCPUs.", "LDA single point with band energies (3 atoms, 11×11×11 k-mesh, bands at 199 k-points): 6 s on 4 vCPUs (AMD EPYC).", "Together these used 3.2 vCPU-minutes."]}}